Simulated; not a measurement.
{"formula": "Cu2ZnSnTe2Se2", "space_group": "C2", "property": "surface energy and work function", "of": {"face": "(1 1 0)", "terminations": ["half a plane of Te, with Zn at 0.64 Å beneath it as cut", "half a plane of Te, with Cu at 0.78 Å beneath it as cut"]}, "method": {"name": "r²SCAN+rVV10 on a slab", "program": "dft", "known_error": "In our r²SCAN tests, work functions were 0.2 eV too low on average and up to 0.7 (37 faces of 16 crystals), and five elements' mean surface energies within 21% of measurement; compounds' are untested."}, "notes": ["The surface stress is rough: in our test on one face of a metal, it went from 0.8 to 1.9 N/m with the mesh and the thickness.", "The cut leaves half of one plane on each side, and a face that ends in a whole plane can have very different values.", "The cut breaks 3.9 Zn–Te (2.64 Å), 2.6 Cu–Se (2.40 Å), 2.6 Cu–Te (2.55 to 2.56 Å) and 1.3 Sn–Te (2.78 Å) bonds per nm², for the two new faces together.", "The slab's two sides differ, so its energy and stress are their means, and any pair of numbers is in the order of the terminations.", "The slab is bare and stoichiometric. A learned potential (PET-OMat) chose its cut and starting positions, from which r²SCAN+rVV10 relaxed it, with its middle held. A reconstruction may have been missed, and no other thickness was tried.", "The values leave out spin–orbit coupling.", "The remaining notes are on the crystal's structure and ground state.", "r²SCAN+rVV10 puts Cu's and Ag's filled d levels too high, so such a compound's gap is typically 0.6 to 1.1 eV too narrow, and can close."], "caution": "Some of these results are doubtful; see the notes after them.", "values": {"mean_surface_energy_J_per_m2": 0.64, "work_function_eV": [5.29, 5.13], "mean_tensile_surface_stress_averaged_over_directions_N_per_m": 0.6, "outer_atoms_move_out_from_slab_middle_A": [{"Te": 0.32}, {"Te": -0.18}]}, "structure": {"cell": {"a": 13.128, "b": 5.882, "c": 5.869, "beta": 116.36}, "sites": [["Cu", "4c", 0.25, 0, 0.2766], ["Zn", "2a", 0, 0.5186, 0], ["Sn", "2b", 0, 0.9775, 0.5], ["Te", "4c", 0.1383, 0.2591, 0.8968], ["Se", "4c", 0.1333, 0.7389, 0.3715]], "relaxed_in": "r²SCAN+rVV10", "starting_structure": "a calculated one from the Open Quantum Materials Database", "slab": {"atoms": 48, "thickness_A": 15.8, "surface_cell": {"a": 7.19, "b": 11.0, "gamma": 102.8}}}, "ground_state": {"method": "r²SCAN+rVV10", "program": "dft", "energy_above_hull_meV_per_atom": 36, "magnetic_order": "none"}, "notes_on_the_results": {"notes": ["Relaxing moves Zn atoms by up to 1.7 Å, so the values are of a face that has rearranged, and may no longer end as it was cut.", "Another cut of this face gives 0.67 J/m², as the mean of its two sides.", "Another cut of this face gives 0.6 J/m², as the mean of its two sides."]}, "run_times": {"this_property": ["The learned potential PET-OMat, first guess at the structure, which DFT may not use (8 atoms): 7 s on 4 vCPUs (AMD EPYC).", "The learned potential PET-OMat, screening and relaxations of candidate slabs, 3 runs (at most 112 atoms): from 66 s (1 face) to 6.3 min (15 faces) on 16 vCPUs (AMD EPYC), summing to 8.7 min.", "r²SCAN+rVV10 relaxation in a fixed cell, 7 runs (cell with vacuum): from 47 s (24 atoms, 49 k-points, 4 steps) to 7.3 min (48 atoms, 24 k-points, 13 steps) on 16 vCPUs (AMD EPYC), summing to 25 min.", "r²SCAN+rVV10 single point, 13 runs: from 44 s (8 atoms, 1,040 k-points) to 2.5 min (48 atoms, 40 k-points, cell with vacuum) on 16 vCPUs (AMD EPYC), summing to 20 min.", "r²SCAN+rVV10 single point with band energies, 5 runs (cell with vacuum): from 86 s (24 atoms, 100 k-points, bands at 28 k-points) to 3.7 min (48 atoms, 50 k-points, bands at 18 k-points) on 16 vCPUs (AMD EPYC), summing to 14 min.", "Together these used 18 vCPU-hours.", "These runs were for 7 cuts of its faces together."]}}